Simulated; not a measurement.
{"material": "amorphous Ge₂₂As₁₄Se₅₃Te₁₁", "family": "selector and phase-change alloys", "design": {"base": "Se", "second": "Ge", "second_percent": 22, "third": "As", "third_percent": 14, "fourth": "Te", "fourth_percent": 11}, "nominal_atomic_percent": {"As": 14.0, "Ge": 22.0, "Se": 53.0, "Te": 11.0}, "method": "One cell of this glass, which learned potentials quenched from the melt and DFT then relaxed. One cell's values scatter about the glass's. The melts were cooled under a load, which was chosen to bring six trial glasses near their measured densities. So fast a quench leaves more disorder than a real glass has, and the composition may really crystallise or unmix. VASP then calculated the cells in r²SCAN+rVV10 at one k-point, without spin. A cell counts as relaxed if no force is over 0.15 eV/Å. A learned potential proposes how the ions follow a strain or a field, and directions in which it slides are pinned. That can leave one cell's modulus a fifth too high. The moduli are Voigt's averages, an upper bound. Neighbours are counted within 0.4 Å of the sum of their covalent radii but not across four-membered rings, and their means are over the atoms. The mean bond length averages each kind of bond's median. The formation energy is from the elements' crystals and molecules, whose runs had their own cutoff and k-meshes, with no correction. The electrons' responses are plain r²SCAN's. The spectrum is of independent electrons on a finer mesh, with the empty bands raised by HSE06's shift. Tauc's line is fitted where α is 100,000 to 400,000 per cm. The index is at 1550 nm, from that spectrum alone. The index leaves out the defects' absorption, below the Tauc gap or under 0.25 eV in r²SCAN. A nearly gapless cell's index can be a fifth from the others'.", "check_against_measurements": {"summary": "Against measurements on chalcogenide films and glasses, this method's mean error, and its root-mean-square error in a change, were: density 3% low and 4% (32 cases, and 1 with no value); Young's modulus 14% low and 20% (32 cases); index 7% high and 11% (18 cases); dielectric constant κ 4% high and 24% (8 cases, and 2 with no value); Tauc gap 22% low and 29% (27 cases). Over amorphous materials of all sorts, they were 1% high and 2% for 50 bond lengths, and 1% high and 13% for 53 coordination numbers. Between like materials the Tauc gap did no better than predicting no change. There were too few cases to judge dielectric constant κ. No formation energy or thermal conductivity was compared.", "properties": {"density": {"bar": "met", "least_change_taken_as_resolved": "10%"}, "Young's modulus": {"bar": "missed, with an error in a change of 20%, against a bar of 13% and 44% for predicting no change", "least_change_taken_as_resolved": "22%"}, "refractive index": {"bar": "missed, with an error in a change of 11%, against a bar of 3.5% and 22% for predicting no change", "least_change_taken_as_resolved": "13%"}, "mean bond length": {"bar": "missed, with an error in a change of 2.7% among films, against a bar of 2% and 22% for predicting no change", "least_change_taken_as_resolved": "4%"}, "mean coordination number": {"bar": "missed, with an error in a change of 13% (15% among films), against a bar of 10% and 69% for predicting no change", "least_change_taken_as_resolved": "17%"}}, "failed": {"Tauc gap, between like materials": "an error in a change of 29%, against a bar of 9% and 24% for predicting no change"}}, "atoms_in_the_cell": {"As": 14, "Ge": 22, "Se": 53, "Te": 11}, "density_g_per_cm3": 4.461, "youngs_modulus_gpa": 16.674, "mean_coordination": 2.56, "mean_bond_length_angstrom": 2.437, "formation_energy_ev_per_atom": -0.117, "bulk_modulus_gpa": 13.288, "shear_modulus_gpa": 6.459, "failures": [], "structure_from_the_learned_potential": {"cubic_cell_side_angstrom": 14.491, "positions_angstrom": {"As": [[8.581, 5.739, 14.391], [11.924, 0.34, 10.768], [4.864, 3.389, 0.751], [10.017, 3.003, 12.757], [12.896, 2.142, 0.686], [10.15, 7.901, 2.452], [9.299, 13.468, 2.894], [8.261, 5.4, 10.584], [0.195, 6.624, 5.184], [14.013, 13.454, 10.625], [14.375, 0.331, 8.599], [0.006, 7.783, 0.273], [8.942, 4.578, 3.166], [5.044, 5.829, 13.236]], "Ge": [[11.514, 0.669, 5.13], [5.378, 11.833, 10.539], [11.649, 11.003, 1.755], [2.307, 12.121, 2.666], [12.708, 8.681, 10.899], [5.449, 2.777, 8.609], [13.924, 3.087, 5.195], [8.14, 10.569, 5.566], [2.734, 9.4, 0.394], [0.418, 13.696, 5.332], [3.009, 0.067, 10.133], [5.775, 11.744, 3.234], [8.279, 13.008, 5.127], [1.859, 5.398, 6.491], [8.958, 7.547, 7.422], [14.217, 7.154, 8.665], [1.551, 4.166, 0.15], [6.502, 9.932, 7.389], [10.865, 10.459, 12.697], [5.151, 9.404, 12.433], [5.38, 6.43, 6.863], [4.797, 0.22, 1.596]], "Se": [[7.441, 6.103, 2.12], [1.755, 8.216, 13.082], [12.411, 2.843, 12.898], [12.398, 8.895, 2.584], [5.313, 7.314, 11.369], [9.962, 12.469, 11.813], [5.948, 13.429, 4.9], [1.126, 3.137, 6.839], [3.459, 10.575, 11.182], [5.075, 14.072, 11.256], [7.688, 8.746, 9.021], [11.678, 3.048, 5.867], [9.279, 3.552, 0.649], [5.086, 9.16, 0.3], [3.929, 5.391, 5.298], [4.509, 8.678, 7.027], [2.83, 14.407, 2.932], [14.143, 1.027, 3.916], [10.594, 7.008, 0.276], [0.301, 11.779, 3.93], [10.266, 5.229, 12.004], [5.388, 5.188, 8.966], [2.657, 13.935, 6.196], [2.15, 11.718, 0.333], [13.678, 9.472, 8.879], [7.506, 6.413, 5.822], [14.034, 5.437, 0.168], [2.012, 6.521, 8.578], [12.509, 1.852, 9.053], [6.003, 12.089, 8.271], [13.334, 12.296, 0.679], [13.338, 13.264, 7.049], [0.732, 1.891, 0.209], [1.255, 0.314, 11.72], [3.769, 10.6, 3.728], [9.749, 10.706, 0.323], [10.346, 6.225, 8.703], [12.956, 6.274, 6.837], [11.094, 12.12, 3.768], [13.23, 10.202, 12.673], [10.341, 8.72, 11.159], [6.995, 10.806, 11.938], [14.292, 4.851, 3.636], [13.557, 6.469, 10.848], [10.12, 1.182, 3.128], [10.75, 5.958, 3.78], [5.91, 12.698, 1.068], [3.005, 4.251, 2.027], [5.52, 2.103, 6.345], [4.147, 1.365, 14.118], [7.426, 10.044, 3.348], [8.912, 3.645, 9.067], [3.237, 2.305, 9.356]], "Te": [[6.095, 2.136, 2.718], [7.45, 1.682, 9.906], [9.158, 0.102, 7.003], [2.918, 4.425, 12.443], [12.055, 14.276, 14.211], [10.311, 9.28, 6.01], [7.976, 2.271, 5.743], [2.284, 12.698, 8.395], [6.508, 3.873, 12.133], [11.021, 12.557, 9.499], [1.641, 8.178, 2.345]]}}, "structure_relaxed_by_dft": {"cubic_cell_side_angstrom": 14.527, "positions_angstrom": {"As": [[8.686, 5.933, 14.356], [11.854, 0.317, 10.693], [4.883, 3.483, 0.737], [10.03, 3.064, 12.867], [12.914, 2.22, 0.83], [10.288, 7.991, 2.457], [9.349, 13.431, 2.862], [8.2, 5.38, 10.555], [0.258, 6.529, 5.169], [13.992, 13.468, 10.606], [14.333, 0.255, 8.534], [0.048, 7.912, 0.308], [9.032, 4.721, 3.159], [4.993, 5.926, 13.255]], "Ge": [[11.502, 0.644, 5.13], [5.357, 11.871, 10.472], [11.786, 11.078, 1.79], [2.335, 12.167, 2.634], [12.735, 8.685, 10.925], [5.434, 2.711, 8.693], [13.954, 2.995, 5.231], [8.134, 10.556, 5.523], [2.828, 9.474, 0.361], [0.405, 13.619, 5.351], [2.956, 0.085, 10.21], [5.817, 11.787, 3.141], [8.304, 13.009, 5.091], [1.872, 5.299, 6.535], [8.991, 7.534, 7.454], [14.228, 7.119, 8.675], [1.538, 4.303, 0.272], [6.49, 9.927, 7.354], [10.964, 10.495, 12.796], [5.167, 9.468, 12.405], [5.397, 6.374, 6.924], [4.817, 0.269, 1.579]], "Se": [[7.578, 6.256, 2.138], [1.816, 8.252, 13.125], [12.419, 2.968, 13.099], [12.541, 8.936, 2.635], [5.292, 7.373, 11.35], [10.066, 12.546, 11.994], [5.971, 13.441, 4.841], [1.1, 3.049, 6.903], [3.451, 10.624, 11.173], [5.056, 14.102, 11.257], [7.758, 8.84, 9.0], [11.658, 3.075, 5.74], [9.1, 3.631, 0.595], [5.189, 9.247, 0.244], [3.954, 5.312, 5.363], [4.515, 8.612, 7.1], [2.88, 14.444, 2.962], [14.199, 0.937, 3.947], [10.752, 7.055, 0.279], [0.351, 11.724, 3.907], [10.18, 5.309, 12.082], [5.427, 5.135, 9.035], [2.626, 13.84, 6.268], [2.228, 11.791, 0.289], [13.684, 9.44, 8.878], [7.516, 6.407, 5.857], [14.052, 5.579, 0.279], [2.001, 6.49, 8.587], [12.412, 1.748, 8.907], [5.907, 12.107, 8.178], [13.42, 12.38, 0.625], [13.373, 13.083, 7.06], [0.714, 2.033, 0.281], [1.153, 0.332, 11.748], [3.821, 10.634, 3.657], [9.864, 10.713, 0.411], [10.382, 6.25, 8.758], [12.998, 6.256, 6.808], [11.195, 12.184, 3.801], [13.323, 10.228, 12.666], [10.367, 8.771, 11.256], [7.012, 10.853, 11.839], [14.368, 4.739, 3.658], [13.569, 6.455, 10.868], [10.118, 1.132, 3.123], [10.943, 5.973, 3.671], [5.959, 12.809, 0.998], [3.056, 4.298, 2.1], [5.468, 1.965, 6.457], [4.125, 1.441, 14.163], [7.412, 10.041, 3.288], [8.931, 3.511, 9.228], [3.215, 2.322, 9.471]], "Te": [[6.11, 2.189, 2.713], [7.401, 1.588, 10.023], [9.101, 0.091, 6.989], [2.875, 4.454, 12.57], [12.263, 14.437, 14.191], [10.302, 9.201, 5.926], [7.894, 2.261, 5.781], [2.177, 12.726, 8.531], [6.487, 3.983, 12.221], [10.871, 12.598, 9.574], [1.734, 8.295, 2.345]]}}, "run_times": ["melt and quench on a learned NEP in LAMMPS, and an anneal on PET-MAD-S 1.6, 6 runs (100 atoms): 775 to 813 s each on 4 vCPUs (AMD EPYC).", "r²SCAN+rVV10 relaxation in VASP, 6 runs (100 atoms): 692 to 1,954 s each on 16 vCPUs (AMD EPYC, Intel Xeon).", "r²SCAN response to a field in VASP, 3 runs (100 atoms): 1,455 to 2,174 s each on 16 vCPUs (AMD EPYC).", "r²SCAN+rVV10 force constants in VASP, 3 runs (100 atoms): 663 to 771 s each on 16 vCPUs (AMD EPYC).", "r²SCAN+rVV10 elastic constants in VASP, 6 runs (100 atoms): 663 to 1,872 s each on 16 vCPUs (AMD EPYC, Intel Xeon).", "HSE06 levels in VASP, 4 runs (100 atoms): 135 to 560 s each on 16 vCPUs (AMD EPYC, Intel Xeon).", "r²SCAN optical spectrum in VASP, 4 runs (100 atoms): 363 to 1,204 s each on 16 vCPUs (AMD EPYC, Intel Xeon).", "r²SCAN response to a field in VASP, with no result: 5,471 s on 16 vCPUs (AMD EPYC)."]}